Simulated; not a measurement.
{"formula": "ScIrSb", "space_group": "F-43m", "property": "Bader charges", "method": {"name": "r²SCAN, with Bader's analysis of the density", "program": "our DFT code", "known_error": "In our tests on over 100 crystals, our DFT code's and VASP's mean charges of an element differed by 0.01 e in the median, and by about 0.3 e at most, in perchlorates, where our DFT code's match a calculation with all the electrons."}, "notes": ["A Bader charge is not an oxidation state: in a salt it's usually smaller, and in an alloy it also counts how the atoms share the space.", "Our own script averages the atoms' charges, and gives any maximum of the density on a bond between two like atoms of a non-metal or metalloid to those atoms.", "Electrons between the atoms, as in an electride, count as an atom's unless the density has a maximum there.", "The values leave out spin–orbit coupling."], "structure": {"cell": {"a": 6.309}, "sites": [["Sc", "4a", 0, 0, 0], ["Ir", "4c", 0.25, 0.25, 0.25], ["Sb", "4b", 0.5, 0.5, 0.5]], "relaxed_in": "r²SCAN", "starting_structure": "a calculated one, made by putting other elements into a structure from the Materials Project or the Crystallography Open Database and relaxing it with the learned potential PET-OMat"}, "values": {"mean_charges_e": {"Sc": 1.63, "Ir": -1.64, "Sb": 0.01}, "mean_basin_volumes_Å3": {"Sc": 11.0, "Ir": 26.5, "Sb": 25.3}}, "ground_state": {"method": "r²SCAN", "program": "our DFT code", "energy_above_hull_meV_per_atom": 0, "magnetic_order": "none"}, "run_times": {"this_property": ["Our DFT code, r²SCAN single point with Bader charges (3 atoms, 15×15×15 k-mesh): 11 s on 4 vCPUs (AMD EPYC)."]}}